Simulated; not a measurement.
{"formula": "Nb(S2)(P2S6)", "space_group": "Cmce", "property": "lattice thermal conductivity", "of": {"temperature_K": 300}, "method": {"name": "the phonons' Boltzmann equation with three-phonon, four-phonon and isotope scattering, and wave-like tunnelling between branches, on forces from r²SCAN+rVV10", "program": "The DFT code, phono3py 4.13 and FourPhonon 1.3, with our own scripts for the force constants", "known_error": "In our test of r²SCAN+rVV10 near 300 K on 14 crystals of layers or chains, and none of molecules, it was typically a factor of 1.4 from the measured value, and mostly too high."}, "notes": ["The conductivity is a mean over directions, for the perfect lattice as it is at 0 K, whether or not that survives to this temperature.", "The force constants were fitted to the forces in 36 randomly displaced supercells, with Born charges found by perturbation theory with r²SCAN.", "Across weak bonds the value is the least sure: in three layered crystals, other random supercells moved it by 11 to 24%, and the ratio of the best direction to the worst by up to 37%.", "The strongest bonds set the cubic forces' share, which says little of a loosely held atom.", "The carriers' medians are weighted by the heat that each mode carries, and that of the free path needn't be the product of the other two. These medians follow whichever modes still carry the heat, so more scattering can raise them.", "The carriers' speed along a direction is only its part that way, and the figures that name no direction are of the mean.", "Branches are counted from the lowest at each wavevector.", "The phonons' mesh has 90 wavevectors, and a listed mode's share of the heat is that of all its equivalent wavevectors together. The modes nearest Γ also stand for the longer waves that the mesh misses, so their shares, and those of the lowest frequencies, depend on the mesh. The four-phonon rates are sampled at random, so the lifetime and share of a mode that is scattered mostly that way can be far off.", "Tunnelling between branches is in the conductivity, and is left out of the shares of the heat and of the medians.", "An element's sites are numbered in the order in which the structure lists them.", "Wavevectors q are in the reciprocal axes of the conventional cell.", "The remaining notes are on the crystal's structure and ground state.", "A real form can lie above another if it is made at high pressure or temperature. DFT can also misrank two forms, as r²SCAN puts rutile above anatase, and hcp Co above bcc.", "The gap in r²SCAN+rVV10 is typically 20 to 30% too narrow, by our tests."], "caution": "Some of these results are doubtful; see the notes after them.", "values": {"conductivity_W_per_m_K": 2.0, "conductivity_by_axis_W_per_m_K": {"a": 3.6, "b": 1.9, "c": 0.55}, "isotopically_pure_conductivity_W_per_m_K": 2.0, "conductivity_in_100_nm_grains_W_per_m_K": 1.5, "conductivity_by_axis_within_one_100_nm_grain_W_per_m_K": {"a": 2.5, "b": 1.4, "c": 0.43}, "frequency_below_which_heat_is_carried_in_100_nm_grains_cm-1": {"50%": 44, "90%": 160}, "percent_of_heat_by_the_lowest_three_branches_in_100_nm_grains": 24, "lattice_thermal_diffusivity_mm2_per_s": 1.5, "isochoric_heat_capacity_MJ_per_m3_K": 1.35, "heat_carriers": {"median_free_path_nm": 28, "median_speed_km_per_s": 2.4, "median_lifetime_ps": 11, "percent_of_heat_capacity_that_carries_half_the_heat": 0.85}, "heat_carriers_along_the_best_direction": {"median_speed_km_per_s": 2.7, "median_lifetime_ps": 9.8, "percent_of_heat_capacity_that_carries_half_the_heat": 0.4}, "heat_carriers_along_the_worst_direction": {"median_speed_km_per_s": 1.0, "median_lifetime_ps": 12, "percent_of_heat_capacity_that_carries_half_the_heat": 0.34}, "frequency_below_which_heat_is_carried_cm-1": {"50%": 38, "90%": 132}, "percent_of_heat_by_frequency_cm-1": {"0 to 25": 16, "25 to 50": 50, "50 to 75": 15, "75 to 100": 5, "100 to 125": 3, "125 to 150": 3, "150 to 175": 2, "175 to 200": 1, "200 to 225": 2, "over 225": 3}, "percent_of_heat_by_branch": {"1": 10, "2": 8, "3": 8, "4": 23, "5": 6, "6": 7, "7 to 132": 38}, "modes_that_carry_the_most_heat": [{"branch": 4, "at": "q = (1/3, 0, 0)", "equivalent_wavevectors": 2, "frequency_cm-1": 31, "speed_km_per_s": 5.6, "lifetime_ps": 72, "percent_of_heat": 12.3}, {"branch": 4, "at": "q = (0, 1/3, 0)", "equivalent_wavevectors": 2, "frequency_cm-1": 32, "speed_km_per_s": 3.1, "lifetime_ps": 39, "percent_of_heat": 4.4}, {"branch": 3, "at": "q = (0, 1/3, 1/5)", "equivalent_wavevectors": 4, "frequency_cm-1": 34, "speed_km_per_s": 3.0, "lifetime_ps": 25, "percent_of_heat": 3.8}, {"branch": 4, "at": "q = (1/3, 0, 1/5)", "equivalent_wavevectors": 4, "frequency_cm-1": 34, "speed_km_per_s": 4.2, "lifetime_ps": 12, "percent_of_heat": 2.8}, {"branch": 2, "at": "q = (1/3, 0, 0)", "equivalent_wavevectors": 2, "frequency_cm-1": 18, "speed_km_per_s": 2.6, "lifetime_ps": 63, "percent_of_heat": 2.4}, {"branch": 2, "at": "q = (1/3, 0, 1/5)", "equivalent_wavevectors": 4, "frequency_cm-1": 20, "speed_km_per_s": 2.4, "lifetime_ps": 32, "percent_of_heat": 2.3}, {"branch": 6, "at": "q = (1/3, 0, 2/5)", "equivalent_wavevectors": 4, "frequency_cm-1": 40, "speed_km_per_s": 4.0, "lifetime_ps": 12, "percent_of_heat": 2.2}, {"branch": 10, "at": "q = (2/3, 0, 1/5)", "equivalent_wavevectors": 4, "frequency_cm-1": 62, "speed_km_per_s": 4.8, "lifetime_ps": 8.8, "percent_of_heat": 2.2}], "heat_capacity_weighted_anharmonic_linewidth_percent_of_frequency": 1.4, "cubic_forces_at_classical_thermal_displacements_percent_of_harmonic": 15, "four_phonon_percent_of_heat_carrying_phonons_scattering": 16, "tunnelling_percent_of_conductivity": 12}, "structure": {"cell": {"a": 20.206, "b": 11.619, "c": 9.576}, "sites": [["Nb", "8d", 0.0705, 0, 0], ["P", "16g", 0.1889, 0.1862, 0.0162], ["S", "8f", 0, 0.014, 0.7845], ["S", "8f", 0, 0.143, 0.1253], ["S", "16g", 0.113, 0.1896, 0.8822], ["S", "16g", 0.1668, 0.0754, 0.1673], ["S", "16g", 0.2178, 0.1476, 0.5778]], "relaxed_in": "r²SCAN+rVV10", "starting_structure": "a measured one from the Crystallography Open Database"}, "ground_state": {"method": "r²SCAN+rVV10", "program": "dft", "energy_above_hull_meV_per_atom": 10, "magnetic_order": "none"}, "notes_on_the_results": {"notes": ["The conductivity would be 19% higher without four-phonon scattering, and 1% lower in the relaxation-time approximation.", "Our own correction for the longest sound waves, which phono3py's mesh samples poorly, gives 11% of the conductivity.", "The grains' walls are taken to scatter every phonon. The conductivity in grains includes 0.25 W/(m K) of tunnelling, which was calculated again with the walls' scattering added to the modes' widths. The values by axis within one grain include tunnelling.", "Tunnelling isn't calculated again for the mean values without four-phonon scattering and with one isotope of each element, but is held at 0.25 W/(m K).", "By the fitted force constants, the lowest optical mode at Γ is 26 cm⁻¹, with 76% of its kinetic energy on S (25% on S5 and 20% on S3), 12% on Nb and 12% on P; and the lowest mode of the waves that double the cell, at the zone-boundary point q = (1, 0, 0), is 18 cm⁻¹, with 73% of its kinetic energy on S (38% on S5 and 18% on S4) and 22% on P. Under 40 cm⁻¹ the fit can be off by tens of cm⁻¹, and can hide a weak instability. A mode can be low because its atoms are heavy, so these shares needn't show which atom is held most loosely.", "In its harmonic spectrum, by frozen waves, a mode at Γ or on the zone's boundary is too soft, beside the calculation's noise, to be sure of its frequency or that it's real.", "The remaining notes are on the crystal's structure and ground state.", "The crystal lies 10 meV per atom above another structure of this formula, a measured one (COD 1536801) in space group P-4n2."]}, "run_times": {"this_property": ["Drawing of randomly displaced supercells: 3 s on 4 vCPUs (AMD EPYC).", "r²SCAN+rVV10 single point, 40 runs: from 19 s (132 atoms, 2 k-points) to 1.7 min (220 atoms, 4 k-points) on 16 vCPUs (AMD EPYC), summing to 30 min.", "r²SCAN DFPT permittivity and Born charges with their ground state (44 atoms, 16 k-points, further k-points of its own for the field's response): 50 s on 16 vCPUs (AMD EPYC).", "phono3py and FourPhonon, phonon Boltzmann transport with three-phonon scattering and randomly sampled four-phonon processes, after a fit of force constants to given forces (44 atoms, 90 three-phonon q-points): 13 min on 16 vCPUs (AMD EPYC).", "Together these used 12 vCPU-hours."]}}